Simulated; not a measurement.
{"formula": "MnRh2Zn6", "space_group": "C2/m", "property": "orbital make-up of the electronic states", "method": {"name": "r²SCAN, with Löwdin's projections of the states", "program": "our DFT code", "known_error": "In our tests on 61 crystals, our DFT code and VASP agreed within 0.05 eV on a centre and 1 point on a share nine times in ten, but another choice of orbitals often changes a share by 10 to 60% of itself, and typically moves a centre by 0.1 eV, or by 0.3 for an early metal's d and 0.7 for a metal's p."}, "notes": ["Our DFT code projects the states on free atoms' orbitals, made orthogonal by Löwdin's method, and our own script averages over energy, so counts and shares are approximate.", "A shell's centre is the mean energy of the middle 80% of its filled states, over all its element's atoms, and its marks are the means around their 10% and 90% points. Its count includes its share of the bonds, so a formally empty shell has one too.", "In our tests against measurement (in arXiv:1505.05245 and arXiv:2007.11150), r²SCAN put the d states of Zn and Cd 1.6 to 3.2 eV too high.", "Energies are from the Fermi level, and states are counted down to −12 eV, or −17 for Zn 3d. A shell may have gaps between its marks, so its centre is a mean and needn't be a level. Weight in a distant band can pull a mark far out, and the centre too.", "Densities of states are of both spins, and are converged to about 5%, except beside narrow peaks and in dips. Those at the Fermi level are averaged over about 0.1 eV, so beside a steep edge they take in its tail.", "The remaining notes are on the crystal's structure and ground state.", "r²SCAN can give a metal moments that are too large, or that the real one lacks, and can choose the wrong order."], "caution": "Some of these results are doubtful; see the notes after them.", "values": {"filled_shells": {"Mn 3d": {"electrons_per_atom": 5.6, "centre_eV": -3.07, "lower_mark_eV": -4.7, "upper_mark_eV": -1.2}, "Rh 4d": {"electrons_per_atom": 8.8, "centre_eV": -2.44, "lower_mark_eV": -4.9, "upper_mark_eV": -0.9}, "Zn 3d": {"electrons_per_atom": 10.0, "centre_eV": -7.65, "lower_mark_eV": -8.2, "upper_mark_eV": -7.1}}, "states_at_the_fermi_level_per_eV_per_atom": 0.29, "mean_states_per_eV_per_atom_in_ranges_from_the_fermi_level": {"−1.5 to 0 eV": 0.53, "−0.3 to 0 eV": 0.34, "0 to 0.3 eV": 0.26, "0 to 1.5 eV": 0.35}, "shares_at_the_fermi_level_percent": {"Rh 4d": 31, "Mn 3d": 11, "Zn 3d": 2, "the rest": 57}, "states_at_the_fermi_level_per_eV_per_atom_of_its_element": {"Mn 3d": 0.27, "Rh 4d": 0.4, "Zn 3d": 0.007}}, "structure": {"cell": {"a": 11.658, "b": 3.673, "c": 6.115, "beta": 109.03}, "sites": [["Mn", "2a", 0, 0, 0], ["Rh", "4i", 0.439, 0, 0.6683], ["Zn", "4i", 0.1044, 0, 0.6607], ["Zn", "4i", 0.2226, 0, 0.335], ["Zn", "4i", 0.3363, 0, 0.0043]], "relaxed_in": "r²SCAN", "starting_structure": "a calculated one from the Alexandria database"}, "ground_state": {"method": "r²SCAN", "program": "our DFT code", "energy_above_hull_meV_per_atom": 52, "magnetic_order": "antiferromagnetic"}, "notes_on_the_results": {"notes": ["Within 1.5 eV of the Fermi level the density of states, per eV and atom and averaged over about 0.1 eV, is highest (0.84) at the lower end of that range. Within 1.5 eV of the Fermi level it is lowest (0.25) at +0.15 eV.", "The rest of the states lies in shells that aren't named, such as most elements' outer s, or in no orbital, as between the atoms. At the Fermi level it is so large that the named shells are a poor description. Most metals' empty p shells aren't projected on, so their neighbours' counts and shares take in part of that weight."]}, "run_times": {"this_property": ["Our DFT code, r²SCAN single point with density of states (18 atoms, 240 k-points, 1,188-point k-mesh for the density of states, spin-polarised): 3.6 min on 16 vCPUs (Intel Xeon)."]}}